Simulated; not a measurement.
{"formula": "CaMnFeF6", "space_group": "P4_2nm", "property": "Bader charges", "method": {"name": "r²SCAN+U (U = 1.7 eV on Mn and 2.5 eV on Fe), with Bader's analysis of the density", "program": "our DFT code", "known_error": "In our tests on over 100 crystals, our DFT code's and VASP's mean charges of an element differed by 0.01 e in the median, and by about 0.3 e at most, in perchlorates, where our DFT code's match a calculation with all the electrons."}, "notes": ["A Bader charge is not an oxidation state: in a salt it's usually smaller, and in an alloy it also counts how the atoms share the space.", "Our own script averages the atoms' charges, and gives any maximum of the density on a bond between two like atoms of a non-metal or metalloid to those atoms.", "The remaining notes are on the crystal's structure and ground state.", "In our tests on five chlorides and bromides, the gap in r²SCAN with a U was up to 1.5 eV too narrow. We have tested no fluoride, whose gap may be several eV too narrow.", "r²SCAN+U can choose the wrong magnetic order, or give one to a crystal that really has none."], "values": {"mean_charges_e": {"Ca": 1.69, "Mn": 1.66, "Fe": 1.61, "F": -0.83}, "mean_basin_volumes_Å3": {"Ca": 11.7, "Mn": 10.2, "Fe": 10.0, "F": 15.2}}, "structure": {"cell": {"a": 4.931, "c": 10.138}, "sites": [["Ca", "2a", 0, 0, 0], ["Mn", "2a", 0, 0, 0.3331], ["Fe", "2a", 0, 0, 0.6672], ["F", "4c", 0.1837, 0.1837, 0.5013], ["F", "4c", 0.1999, 0.1999, 0.8256], ["F", "4c", 0.2082, 0.2082, 0.1736]], "relaxed_in": "r²SCAN+U (U = 1.7 eV on Mn and 2.5 eV on Fe)", "starting_structure": "a calculated one from the Alexandria database"}, "ground_state": {"method": "r²SCAN+U", "program": "our DFT code", "energy_above_hull_meV_per_atom": 36, "magnetic_order": "ferrimagnetic"}, "run_times": {"this_property": ["Our DFT code, r²SCAN+U single point with Bader charges (18 atoms, 192 k-points, spin-polarised): 39 s on 16 vCPUs (AMD EPYC)."]}}